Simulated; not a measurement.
{"formula": "RbN3", "space_group": "I4/mcm", "property": "refractive index and optical absorption", "method": {"name": "r²SCAN by independent particles, moved to HSE06's gap, without excitons, local fields, phonons or spin–orbit coupling", "program": "dft", "known_error": "In our tests on 54 crystals with direct gaps over 1.2 eV, it missed the refractive index measured below the gap by 3% on average, while Abbe numbers were about a quarter too high, and absorption near the edge was often only half the measured."}, "notes": ["Local fields, which are strong in a molecule or a molecular ion, would lower the index most along its bonds, and can halve the birefringence.", "Coordinates of k are in the reciprocal axes of the conventional cell.", "The remaining notes are on the crystal's structure and ground state.", "r²SCAN makes azides too stable beside N₂. So an azide can seem stable though the real one would release energy by giving off N₂.", "The gap in r²SCAN is typically 20 to 30% too narrow, by our tests."], "values": {"refractive_index_at_long_wavelengths": 1.71, "electronic_permittivity": 2.94, "refractive_index_at_589_nm": 1.75, "refractive_index_at_589_nm_by_polarisation": {"across c": 1.87, "along c": 1.47}, "birefringence_at_long_wavelengths": 0.37, "birefringence_at_589_nm": 0.408, "abbe_number": 28, "onset_of_direct_absorption_at_1_per_μm_eV": 5.83, "onset_above_band_gap_eV": 0.29, "onset_of_direct_absorption_at_10_per_μm_eV": 5.96, "direct_absorption_at_589_nm_per_μm": 0, "efficiency_of_an_ideal_solar_cell_0.5_μm_thick_by_direct_absorption_percent": 0.0}, "structure": {"cell": {"a": 6.314, "c": 7.481}, "sites": [["Rb", "4a", 0, 0, 0.25], ["N", "4d", 0, 0.5, 0], ["N", "8h", 0.1318, 0.6318, 0]], "relaxed_in": "r²SCAN", "starting_structure": "a measured one from the Crystallography Open Database"}, "ground_state": {"method": "r²SCAN", "program": "dft", "energy_above_hull_meV_per_atom": 0, "magnetic_order": "none"}, "notes_on_the_results": {"notes": ["Every transition is moved up by 0.83 eV, which makes the least direct gap 5.54 eV, as in HSE06. That is also its band gap.", "The transition across r²SCAN's least direct gap, at the zone-boundary point k = (0, 0, 1), is forbidden or nearly so: its Kane energy 2|p|²/m is under 0.01 eV. The first transition at that point whose mean Kane energy is 1 eV or more lies 0.30 eV higher.", "Some polarisation reaches 1 per μm at 5.82 eV, and at 6.18 eV all of them do, a spread of 0.36 eV. By axis, it is first reached at 5.82 eV across c and 6.18 eV along c.", "Up to 13 eV, the mean ε₂, smoothed, has peaks of 11 at 6.8 eV, 0.67 at 9.1 eV, 1.1 at 10.6 eV and 2.7 at 12.6 eV.", "The onsets share the error of HSE06's gap. In our tests on crystals other than halides to which it gave 4 to 6 eV, HSE06 missed 14 measured band gaps by 0.4 eV on average, nearly always too narrow, and 28 edges of absorption by as much, either way."]}, "run_times": {"this_property": ["HSE06 single point with band energies (8 atoms, 45 k-points, bands at 4 k-points): 5 s on 16 vCPUs (AMD EPYC).", "r²SCAN single point with independent-particle optics, 2 runs (8 atoms, 5×5×5 k-mesh): 5 s (1 k-point for the optics, 19 empty bands) and 29 s (30 empty bands) on 4 vCPUs (AMD EPYC).", "Together these used 3.6 vCPU-minutes."]}}